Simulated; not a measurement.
{"formula": "BaV2O6·H2O", "space_group": "P2_12_12_1", "property": "the band gap in the modified Becke–Johnson potential, a semilocal stand-in for a hybrid", "method": {"name": "the mBJ potential, starting from the crystal as relaxed in r²SCAN", "program": "VASP 6.6.1", "run_in": "mBJ", "in_general": "Tran and Blaha's potential (2009) is made for gaps. It is self-consistent on the ground state's structure and magnetic order, without spin–orbit coupling. In our tests against measured gaps, it erred by 0.2 eV without bias for 29 common s–p semiconductors, where r²SCAN was 0.55 too low. mBJ averaged 0.7 too low for wide-gap insulators, 0.4 for empty d shells and 1.3 for copper(I). Open d shells can be far off. VASP gives the potential and its levels, and our own scripts find the band edges.", "caveats": ["The authors of mBJ fitted its two parameters to the measured band gaps of 23 solids, and this crystal may have been among them."]}, "values": {"band_gap_in_mBJ_in_eV": 3.84, "excess_of_the_least_direct_gap_over_the_band_gap_in_mBJ_in_eV": 0.03}, "structure": {"cell": {"a": 7.39, "b": 8.996, "c": 9.797}, "sites": [["Ba", "4a", 0.237, 0.1051, 0.4737], ["V", "4a", 0.0308, 0.7708, 0.6769], ["V", "4a", 0.2215, 0.4971, 0.4918], ["O", "4a", 0.0075, 0.2373, 0.6607], ["O", "4a", 0.0558, 0.5956, 0.5911], ["O", "4a", 0.1023, 0.3818, 0.3954], ["O", "4a", 0.1051, 0.8598, 0.3353], ["O", "4a", 0.1419, 0.6041, 0.0848], ["O", "4a", 0.1573, 0.3734, 0.8896], ["O", "4a", 0.2139, 0.8733, 0.6705], ["H", "4a", 0.0156, 0.8719, 0.2628], ["H", "4a", 0.152, 0.7599, 0.3258]], "relaxed_in": "r²SCAN", "starting_structure": "one from the Crystallography Open Database (Avtamonova et al., Izvestiya Akademii Nauk SSSR, Neorganicheskie Materialy, 1988), to which we added H by geometry"}, "notes_on_the_results": {"notes": ["Band gap in mBJ, by VASP, on the structure that r²SCAN gave: 3.84 eV, indirect, from Γ to the zone-boundary point k = (0.5, 0.5, 0). The least direct gap is 3.87 eV, at Γ. Here k is in the reciprocal axes of the conventional cell.", "The potential's strength c, which follows from the cell's mean of |∇ρ|/ρ, is 1.44. Becke and Johnson's own potential has c = 1.", "Band gap in r²SCAN itself, by our DFT code in the ground state: 3.53 eV, indirect, from Γ to the zone-boundary point k = (0.5, 0.5, 0)."]}, "run_times": {"this_calculation": ["VASP, mBJ ground state and band-edge search (48 atoms, 3×3×3 k-mesh): 56 min on 16 vCPUs (Intel Xeon)."]}}